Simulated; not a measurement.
{"formula": "MgCoRhGe", "space_group": "F-43m", "property": "band gap", "method": {"name": "HSE06, without phonons or spin–orbit coupling", "program": "dft", "known_error": "In our tests HSE06 closed several narrow gaps, of up to 0.3 eV, and an optical one of 0.75 eV. A zero can also be false where the real crystal has a lower symmetry."}, "notes": ["The remaining notes are on the crystal's structure and ground state.", "r²SCAN puts the magnetic metals Cr, Fe and Co too low in energy beside many of their compounds, so one that has been made can seem unstable, most of all where that element is among its competing phases.", "r²SCAN can give a metal moments that are too large, or that the real one lacks, and can choose the wrong order."], "caution": "The crystal's structure or ground state is in some doubt; see the notes after the results.", "structure": {"cell": {"a": 5.966}, "sites": [["Mg", "4a", 0, 0, 0], ["Co", "4c", 0.25, 0.25, 0.25], ["Rh", "4d", 0.75, 0.75, 0.75], ["Ge", "4b", 0.5, 0.5, 0.5]], "relaxed_in": "r²SCAN", "starting_structure": "a calculated one from the Open Quantum Materials Database"}, "values": {"band_gap_eV": 0.0}, "ground_state": {"method": "r²SCAN", "program": "dft", "energy_above_hull_meV_per_atom": 126, "band_gap_eV": 0.0, "magnetic_order": "antiferromagnetic"}, "notes_on_the_results": {"notes": ["The remaining notes are on the crystal's structure and ground state.", "In its magnetic order, a distortion strains the crystal by up to 1.4%, which is averaged out in the structure that is given."]}, "run_times": {"this_property": ["HSE06 single point with band energies (16 atoms, 75 k-points, bands at 11 k-points, spin-polarised): 2.4 min on 16 vCPUs (AMD EPYC).", "HSE06 single point (16 atoms, 75 k-points, spin-polarised): 58 s on 16 vCPUs (AMD EPYC).", "Together these used 53 vCPU-minutes."]}}